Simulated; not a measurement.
{"formula": "NiPtCuGa", "space_group": "F-43m", "property": "magnetic moments under pressure", "method": {"name": "r²SCAN, from cells of slightly less and more volume with the shape and atoms relaxed, at 0 K", "program": "dft", "known_error": "In our tests of r²SCAN on three strongly magnetic metals, the net moment's fall with pressure was within 12% of the measured one in two of them, but three times too small in YFe₂, and in 29 crystals whose d ln m/d ln V was 1 or more, another meta-GGA found no magnetic order in half, and typically differed by a factor of two in the rest."}, "notes": ["The values leave out spin–orbit coupling."], "caution": "Some of these results are doubtful; see the notes after them.", "structure": {"cell": {"a": 5.89}, "sites": [["Ni", "4a", 0, 0, 0], ["Pt", "4b", 0.5, 0.5, 0.5], ["Cu", "4c", 0.25, 0.25, 0.25], ["Ga", "4d", 0.75, 0.75, 0.75]], "relaxed_in": "r²SCAN", "starting_structure": "a calculated one from the Open Quantum Materials Database"}, "values": {"log_moment_slope_with_log_volume": null, "hydrostatic_bulk_modulus_GPa": 196}, "ground_state": {"method": "r²SCAN", "program": "dft", "energy_above_hull_meV_per_atom": 36, "magnetic_order": "ferromagnetic", "kind_of_order_is_decided_in_this_method": false}, "notes_on_the_results": {"notes": ["With 2% less and more volume (steps of 0.02 in ln V), and the shape and atoms relaxed, in the same magnetic order, the pressure changes by +4.13 and −3.72 GPa, which is a bulk modulus of 196 GPa.", "The moments are too weak for a slope, at 0.044 μB per atom. From the squeezed cell to the stretched one, the integral of the spin density's size is 0.027, 0.044 and 0.063 μB per atom.", "In this method a strain lowers the structure's energy, so it is mechanically unstable, and these results are for it with its symmetry kept.", "The remaining notes are on the crystal's structure and ground state.", "Another structure of this formula, one from Alexandria in space group Pmmm, lies 36 meV per atom below the crystal.", "The magnetic order is undecided, since the lowest states are too close to rank with confidence. DFT often gives a metal weak moments that the real one lacks, so this one's may not be real."]}, "run_times": {"this_property": ["r²SCAN relaxation in a fixed cell, 3 runs (4 atoms, 16×16×16 k-mesh, spin-polarised, 1 step): 12 to 14 s each on 16 vCPUs (Intel Xeon), summing to 39 s."]}}